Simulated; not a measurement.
{"formula": "TiPt3", "space_group": "P6_3/mmc", "property": "Seebeck coefficient against doping and temperature", "of": {"carriers": "holes"}, "method": {"name": "Boltzmann equation at a constant relaxation time, on r²SCAN's bands with spin–orbit coupling", "program": "The DFT code and BoltzTraP2 26.3.1", "known_error": "In our tests on six undoped semimetals at 300 K, it had the wrong sign in four, and missed the measured coefficients by 9 to 177 μV/K. In later tests with the DFT code on ScAs and WSi₂, whose bands overlap by over 1 eV, it had the right signs, and missed their small coefficients by up to 7 μV/K. Our only test on a doped crystal whose bands overlap by over 0.1 eV in r²SCAN was Cu₃SbSe₄, which is really a semiconductor, and there it missed measured coefficients by up to 340 μV/K. Our checks add no k-points between the lines that a note describes, so a value can occasionally be off by several times what they show, above all where many bands cross near an edge, as in a supercell."}, "notes": ["Each mass is that of one parabolic band with as many holes and the same conductivity or Seebeck coefficient. Those are of the holes alone, and count the undoped crystal's own among them.", "The values without an axis are for grains of all orientations side by side.", "While one sign of carrier conducts, the coefficient depends on how the relaxation time changes with energy, and not on its length. The second set of values has scattering in proportion to the density of states, which in doped crystals missed measurements by more, nearly always falling short, and sometimes had the wrong sign. Among undoped semimetals it had the measured sign in CoSi, NbP, NbAs, TaAs and ScAs, but on r²SCAN's bands not in Fe₂VAl.", "Doping only moves the Fermi level in the static crystal's bands, which is crude at 10²¹ per cm³. Phonon drag and polarons are left out, and whether the crystal can be so doped or so heated isn't calculated."], "caution": "Some of these results are doubtful; see the notes after them.", "values": {"net_doping_per_cm3": [1e+18, 1e+19, 1e+20, 1e+21], "seebeck_coefficient_microvolt_per_K": {"300 K": [-8, -7, -1, 64], "600 K": [24, 24, 29, 73], "900 K": [42, 43, 46, 72]}, "seebeck_coefficient_with_scattering_by_density_of_states_microvolt_per_K": {"300 K": [1, 1, -6, -16], "600 K": [10, 10, 9, 7], "900 K": [21, 21, 21, 24]}, "seebeck_coefficient_by_axis_microvolt_per_K": {"a": {"300 K": [32, 33, 41, 76], "600 K": [57, 58, 64, 96], "900 K": [64, 64, 67, 92]}, "c": {"300 K": [-46, -46, -46, 36], "600 K": [-19, -19, -15, 31], "900 K": [11, 11, 13, 38]}}, "conductivity_over_relaxation_time_1e18_per_ohm_m_s": {"300 K": [30, 30, 30, 39], "600 K": [40, 40, 41, 48], "900 K": [53, 53, 54, 60]}, "conductivity_over_relaxation_time_by_axis_1e18_per_ohm_m_s": {"a": {"300 K": [22, 22, 23, 41], "600 K": [34, 34, 35, 46], "900 K": [48, 48, 49, 57]}, "c": {"300 K": [46, 46, 43, 35], "600 K": [53, 53, 53, 52], "900 K": [64, 64, 64, 66]}}, "undoped_seebeck_coefficient_microvolt_per_K": {"300 K": -8, "600 K": 24, "900 K": 42}, "undoped_seebeck_coefficient_with_scattering_by_density_of_states_microvolt_per_K": {"300 K": 1, "600 K": 10, "900 K": 21}, "undoped_seebeck_coefficient_by_axis_microvolt_per_K": {"a": {"300 K": 32, "600 K": 57, "900 K": 64}, "c": {"300 K": -46, "600 K": -19, "900 K": 10}}, "undoped_conductivity_over_relaxation_time_1e18_per_ohm_m_s": {"300 K": 30, "600 K": 40, "900 K": 53}, "undoped_conductivity_over_relaxation_time_by_axis_1e18_per_ohm_m_s": {"a": {"300 K": 22, "600 K": 34, "900 K": 48}, "c": {"300 K": 46, "600 K": 53, "900 K": 64}}, "undoped_carriers_of_each_sign_per_cm3": {"300 K": 3.5e+20, "600 K": 6.7e+20, "900 K": 1.1e+21}, "fermi_level_below_the_valence_band_top_eV": {"300 K": [0.28, 0.28, 0.29, 0.36], "600 K": [0.28, 0.29, 0.29, 0.34], "900 K": [0.28, 0.29, 0.29, 0.33]}, "conductivity_mass_in_electron_masses": {"300 K": [0.52, 0.53, 0.56, 0.82], "600 K": [0.74, 0.74, 0.76, 0.89], "900 K": [0.94, 0.94, 0.95, 1.0]}, "seebeck_mass_in_electron_masses": {"300 K": [0.88, 0.89, 1.0, 3.0], "600 K": [2.0, 2.0, 2.1, 2.8], "900 K": [2.6, 2.6, 2.6, 2.9]}, "highest_power_factor_over_relaxation_time_1e10_W_per_m_K2_s": {"300 K": 16, "600 K": 26, "900 K": 31}, "doping_at_that_power_factor_per_cm3": {"300 K": 1e+21, "600 K": 1e+21, "900 K": 1e+21}, "seebeck_coefficient_at_that_power_factor_microvolt_per_K": {"300 K": 64, "600 K": 73, "900 K": 72}, "overlap_of_these_bands_eV": 0.37}, "structure": {"cell": {"a": 5.552, "c": 9.034}, "sites": [["Ti", "2a", 0, 0, 0], ["Ti", "2c", "1/3", "2/3", 0.25], ["Pt", "6g", 0.5, 0, 0], ["Pt", "6h", 0.8332, 0.6664, 0.25]], "relaxed_in": "r²SCAN", "starting_structure": "a calculated one from the Materials Project"}, "ground_state": {"method": "r²SCAN", "program": "dft", "energy_above_hull_meV_per_atom": 0, "magnetic_order": "none"}, "notes_on_the_results": {"notes": ["The undoped crystal's own electrons and holes change the coefficient by 10 μV/K or more up to 10²¹ per cm³ at 300 K, up to 10²¹ at 600 K and up to 10²¹ at 900 K, and the second set's often at heavier doping and lower temperature too. Those values, of which some even have their sign reversed, hang on the overlap, and on giving electrons and holes the same relaxation time.", "The bands have an overlap of 0.37 eV, against an overlap of 0.56 eV without spin–orbit coupling. A narrow gap or an overlap can change much with the method, and these results with it.", "Within 0.3 eV of their top, the valence bands have maxima at a point near k = (0, 0, 0.19) (2 valleys). Here k is in the reciprocal axes of the conventional cell. Valleys with a barrier of under 15 meV between them count as one. Where two bands cross, the interpolation can make the crossing look like a valley.", "The sums count the calculated bands' states within 1.2 eV of the band edges, with BoltzTraP2's limit on the Fermi function's argument (fd._FD_XMAX) set to 60. For the second set, our script finds the mean squared velocity at each energy in bins of 0.005 meV, on up to eight randomly shifted k-meshes.", "BoltzTraP2 interpolated the bands from 1,967 k-points that symmetry leaves distinct, and misses further points near the edges by about 1 meV. The crystal's lattice planes lie up to 9.0 Å apart, so each k-point near a band edge was put on a line of 16 across the zone, at right angles to those planes. As a check, the sums were repeated with lines of half as many, and with a Fourier series that is smoother from one line to the next, and on a coarser mesh of the interpolated bands, each time with other random shifts. That changes the given tables of Seebeck coefficients and conductivities by 2% or less, with a coefficient's size taken as at least 86 μV/K and at most 500.", "If the real crystal has a gap, even HSE06 may leave it too narrow or closed, since the structure was relaxed without one, which can move the bonds that set it.", "The undoped values hang on the overlap, and the coefficient above all on the assumption that electrons and holes have the same relaxation time. At 300 K the two sets disagree even in its sign, so the bands alone don't settle it.", "The highest power factor is sought among the dopings of 10¹⁷ to 10²¹ per cm³ that give the coefficient the carriers' own sign, and leave the Fermi level within 0.5 eV of the overlap. At 300, 600 and 900 K it is still rising at one of those limits. At 300, 600 and 900 K its coefficient is under 100 μV/K in size, so the carriers' own conduction of heat would leave a poor thermoelectric."]}, "run_times": {"this_property": ["r²SCAN+SOC single point with band energies, 6 runs (16 atoms, 320 k-points): from 33 s (bands at 24 k-points) to 2.1 min (bands at 101 k-points) on 16 vCPUs, summing to 7.8 min.", "r²SCAN+SOC single point with band energies, 10 runs (16 atoms, 320 k-points): from 84 s to 9.9 min (both of those: bands at 141 k-points) on 16 vCPUs (Intel Xeon), summing to 37 min.", "BoltzTraP2, band interpolation and Boltzmann transport, 4 runs (16 atoms, 29 bands): from 88 s (1,743 irreducible k-points) to 2.5 min (1,967 irreducible k-points) on 4 vCPUs (AMD EPYC), summing to 8.1 min.", "BoltzTraP2, band interpolation and search for valleys (16 atoms, 29 bands, 564 irreducible k-points): 12 s on 4 vCPUs (AMD EPYC).", "Together these used 12 vCPU-hours."]}}